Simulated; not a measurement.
{"formula": "La5PtAu2", "space_group": "Pbam", "property": "plasma frequency and Fermi velocity", "method": {"name": "r²SCAN", "program": "The DFT code and BoltzTraP2 26.3.1", "known_error": "In our tests on 28 metals, its plasma frequencies missed the measured ones by 13% in the median and were mostly too high, most of all in the magnets Fe and FeSn, at 1.7 and 2.6 times the measured."}, "notes": ["BoltzTraP2 interpolated the bands from 10128 irreducible k-points. The sums over the Fermi surface are at 300 K, without spin–orbit coupling. The plasma frequency is Drude's, unscreened. All electrons are taken to have one mean free path λ, which isn't calculated. Correlations that make electrons heavier are left out."], "structure": {"cell": {"a": 8.422, "b": 12.016, "c": 4.71}, "sites": [["La", "2a", 0, 0, 0], ["La", "4g", 0.1521, 0.2902, 0], ["La", "4h", 0.1846, 0.581, 0.5], ["Pt", "2c", 0, 0.5, 0], ["Au", "4h", 0.0723, 0.8307, 0.5]], "relaxed_in": "r²SCAN", "starting_structure": "a calculated one from the Alexandria database"}, "values": {"plasma_frequency_eV": 2.22, "rms_fermi_velocity_1e5_m_per_s": 2.2, "resistivity_times_mean_free_path_1e-16_ohm_m2": 24.1, "lowest_plasma_frequency_eV": 1.83, "highest_plasma_frequency_eV": 2.58, "resistivity_times_mean_free_path_along_best_axis_1e-16_ohm_m2": 18.5, "resistivity_times_mean_free_path_along_worst_axis_1e-16_ohm_m2": 32.2}, "ground_state": {"method": "r²SCAN", "program": "dft", "energy_above_hull_meV_per_atom": 43, "magnetic_order": "none"}, "notes_on_the_results": {"notes": ["The plasma frequency is 2.58 eV along c, 2.18 along b and 1.83 along a, with a root mean square of 2.22. On their own k-mesh, these sums have 1.16 states per eV and atom at the Fermi level.", "The resistivity times λ is 18.5 × 10⁻¹⁶ Ω m² along c, 25.4 along b and 32.2 along a, with a harmonic mean of 24.1.", "The remaining notes are on the crystal's structure and ground state.", "Started from a learned potential's guess instead, DFT relaxes the crystal into another form, with space group Pbam and 30.41 Å³ per atom, which is 5 meV per atom lower, and which the energy above the hull doesn't count."]}, "run_times": {"this_property": ["r²SCAN single point with band energies, 30 runs (16 atoms, 120 k-points): from 14 s (bands at 40 k-points) to 2.8 min (bands at 779 k-points) on 16 vCPUs, summing to 43 min.", "BoltzTraP2, band interpolation and Boltzmann transport, 5 runs (16 atoms, 13 bands): from 5 s (40 irreducible k-points) to 21 s (1,380 irreducible k-points) on 4 vCPUs (AMD EPYC), summing to 48 s.", "BoltzTraP2, band interpolation and Boltzmann transport, 2 runs (16 atoms, 13 bands): 50 s (3,680 irreducible k-points) and 6.8 min (10,128 irreducible k-points) on 32 vCPUs (AMD EPYC).", "Together these used 16 vCPU-hours."]}}